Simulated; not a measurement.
{"formula": "BaTe", "space_group": "Fm-3m", "property": "relaxed structure and ground state", "method": {"name": "r²SCAN0", "program": "dft", "in_general": "The crystal is relaxed with density functional theory in a plane-wave PAW code, using r²SCAN0, a hybrid of r²SCAN with a quarter of exact exchange, with spin. DFT starts from a learned potential's guess (PET-MAD or PET-OMat) where that lies near the starting structure, and from the starting structure too where the guess goes far. A few collinear magnetic orders are tried wherever a moment survives, and the relaxation keeps the starting symmetry unless such an order lowers it. All this is at 0 K, for perfectly ordered crystals, without zero-point energy, spin–orbit coupling, a Hubbard U or long-range dispersion forces. Here r²SCAN relaxes each crystal first and searches its magnetic orders. r²SCAN0 then relaxes it again on a coarser k-mesh, and its energy is corrected to the usual mesh by the change that r²SCAN shows between the two. In HSE06, where we tested it, that leaves an error of about 2 meV per atom in an insulator, and up to 20 in a metal. Where both functionals give a crystal no moments and a gap of over 0.15 eV, and r²SCAN shows that the coarser mesh displaces its structure, that is corrected in the same way.", "caveats": ["Spin–orbit coupling, which is left out, may narrow this gap. In our tests on 257 tellurides, pooled over methods from PBE and r²SCAN to hybrids and G₀W₀, it took 0.2 eV off the gap in the median, and up to 0.6."]}, "values": {"volume_Å3_per_atom": 43.83, "density_g_per_cm3": 5.02, "formation_energy_eV_per_atom": -2.27, "band_gap_eV": 3.2, "least_direct_gap_eV": 3.62, "magnetic_order": "none"}, "structure": {"cell": {"a": 7.052}, "sites": [["Ba", "4a", 0, 0, 0], ["Te", "4b", 0.5, 0.5, 0.5]], "relaxed_in": "r²SCAN0", "starting_structure": "a measured one from the Crystallography Open Database", "before_relaxation": {"space_group": "Fm-3m", "cell": {"a": 6.986}, "sites": [["Ba", "4a", 0, 0, 0], ["Te", "4b", 0.5, 0.5, 0.5]]}}, "measured": ["Measured at an unlisted temperature: a = 6.986 Å (Wyckoff, Crystal Structures, volume 1, 1963; COD 9008602). The relaxed volume is 2.9% larger."], "notes_on_the_results": {"notes": ["Relaxed BaTe: space group Fm-3m, 2 atoms in the primitive cell, 43.83 Å³ per atom, 5.02 g/cm³", "Neighbours: Ba has 6 Te at 3.53 Å [BaTe₆ octahedron]. Te has 6 Ba at 3.53 Å.", "Formation energy: −2.270 eV per atom, from bcc Ba (space group Im-3m) and trigonal Te (space group P3_121).", "Magnetism: no moments.", "r²SCAN had relaxed the crystal to 44.04 Å³ per atom.", "Band gap (r²SCAN0): 3.20 eV, indirect, from Γ to X. The least direct gap is 3.62 eV, at X. Spin–orbit coupling, which is left out, may narrow this gap. In our tests on 257 tellurides, pooled over methods from PBE and r²SCAN to hybrids and G₀W₀, it took 0.2 eV off the gap in the median, and up to 0.6. On this structure r²SCAN's gap is 1.99 eV, and its least direct gap is 2.35 eV."]}, "run_times": {"this_calculation": ["r²SCAN single point, 3 runs (2 atoms): from 1 s (432 k-points) to 2 s (5×5×5 k-mesh, spin-polarised) on 4 vCPUs (AMD EPYC), summing to 4 s.", "r²SCAN relaxation, 2 runs (2 atoms): 2 s (5×5×5 k-mesh, 4 steps) and 3 s (432 k-points, 3 steps) on 4 vCPUs (AMD EPYC).", "r²SCAN0 relaxation (2 atoms, 4×4×4 k-mesh, 3 steps): 12 s on 16 vCPUs (Intel Xeon).", "r²SCAN single point with band energies, 3 runs (2 atoms, 5×5×5 k-mesh): from 1 s (bands at 47 k-points) to 1 s (bands at 6 k-points) on 4 vCPUs (AMD EPYC), summing to 3 s.", "r²SCAN0 single point with band energies (2 atoms, 5×5×5 k-mesh, bands at 1 k-point): 6 s on 16 vCPUs (AMD EPYC).", "Together these used 5.6 vCPU-minutes."]}}